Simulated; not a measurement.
{"formula": "C7H13Cl2Mo2NO6", "space_group": "P-1", "property": "orbital make-up of the electronic states", "method": {"name": "r²SCAN+rVV10, with Löwdin's projections of the states", "program": "our DFT code", "known_error": "In our tests on 61 crystals, our DFT code and VASP agreed within 0.05 eV on a centre and 1 point on a share nine times in ten, but another choice of orbitals often changes a share by 10 to 60% of itself, and typically moves a centre by 0.1 eV, or by 0.3 for an early metal's d and 0.7 for a metal's p."}, "notes": ["Our DFT code projects the states on free atoms' orbitals, made orthogonal by Löwdin's method, and our own script averages over energy, so counts and shares are approximate.", "A shell's centre is the mean energy of the middle 80% of its filled states, over all its element's atoms, and its marks are the means around their 10% and 90% points. Its count includes its share of the bonds, so a formally empty shell has one too.", "Energies are from the valence-band top, and states are counted down to −12 eV. A shell may have gaps between its marks, so its centre is a mean and needn't be a level. Weight in a distant band can pull a mark far out, and the centre too.", "The shares of the highest filled and the lowest empty state are means over any states that are degenerate with them. Those within 0.3 eV can differ, since a flatter band nearby can outweigh that state.", "The rest of the states lies in shells that aren't named, such as most elements' outer s, or in no orbital, as between the atoms. Most metals' empty p shells aren't projected on, so their neighbours' counts and shares take in part of that weight.", "The remaining notes are on the crystal's structure and ground state.", "In a crystal of molecules, the gap in r²SCAN+rVV10 was typically 35 to 45% narrower than by G₀W₀ in our tests."], "caution": "Some of these results are doubtful; see the notes after them.", "values": {"filled_shells": {"N 2p": {"electrons_per_atom": 2.8, "centre_eV": -6.66, "lower_mark_eV": -10.1, "upper_mark_eV": -3.1}, "H 1s": {"electrons_per_atom": 0.6, "centre_eV": -5.98, "lower_mark_eV": -10.1, "upper_mark_eV": -2.7}, "Mo 4d": {"electrons_per_atom": 3.7, "centre_eV": -4.24, "lower_mark_eV": -6.5, "upper_mark_eV": -0.3}, "C 2p": {"electrons_per_atom": 2.7, "centre_eV": -5.4, "lower_mark_eV": -8.2, "upper_mark_eV": -2.3}, "O 2p": {"electrons_per_atom": 4.6, "centre_eV": -4.08, "lower_mark_eV": -6.9, "upper_mark_eV": -1.9}, "Cl 3p": {"electrons_per_atom": 5.5, "centre_eV": -2.28, "lower_mark_eV": -4.0, "upper_mark_eV": -1.6}}, "shares_within_0.3_eV_of_the_valence_band_top_percent": {"Mo 4d": 58, "O 2p": 26, "Cl 3p": 10, "H 1s": 2, "C 2p": 1, "the rest": 3}, "shares_within_0.3_eV_of_the_conduction_band_bottom_percent": {"Mo 4d": 45, "O 2p": 22, "C 2p": 20, "N 2p": 6, "Cl 3p": 3, "the rest": 4}, "shares_of_the_highest_filled_state_percent": {"Mo 4d": 57, "O 2p": 26, "Cl 3p": 12, "H 1s": 1, "C 2p": 1, "the rest": 3}, "shares_of_the_lowest_empty_state_percent": {"Mo 4d": 44, "O 2p": 24, "C 2p": 20, "N 2p": 6, "Cl 3p": 3, "the rest": 4}}, "structure": {"cell": {"a": 8.961, "b": 9.145, "c": 9.57, "alpha": 109.35, "beta": 111.19, "gamma": 97.86}, "sites": [["N", "2i", 0.1176, 0.368, 0.3565], ["H", "2i", 0.0398, 0.5388, 0.7833], ["H", "2i", 0.0396, 0.3509, 0.4109], ["H", "2i", 0.1172, 0.1062, 0.9804], ["H", "2i", 0.132, 0.9047, 0.9265], ["H", "2i", 0.157, 0.5156, 0.0933], ["H", "2i", 0.274, 0.2703, 0.4921], ["H", "2i", 0.3114, 0.067, 0.9974], ["H", "2i", 0.309, 0.7669, 0.0709], ["H", "2i", 0.3489, 0.9613, 0.2253], ["H", "2i", 0.4227, 0.4395, 0.1783], ["H", "2i", 0.4047, 0.1825, 0.8362], ["H", "2i", 0.4096, 0.8072, 0.2857], ["H", "2i", 0.4817, 0.3101, 0.3764], ["Mo", "2i", 0.0148, 0.1575, 0.6656], ["Mo", "2i", 0.2378, 0.8828, 0.5971], ["C", "2i", 0.0783, 0.4337, 0.2467], ["C", "2i", 0.1754, 0.0216, 0.9252], ["C", "2i", 0.1877, 0.4618, 0.1811], ["C", "2i", 0.2578, 0.3236, 0.404], ["C", "2i", 0.3352, 0.419, 0.2287], ["C", "2i", 0.3694, 0.3471, 0.3396], ["C", "2i", 0.3949, 0.8568, 0.1941], ["O", "2i", 0.0295, 0.7111, 0.4592], ["O", "2i", 0.0589, 0.7856, 0.1926], ["O", "2i", 0.1307, 0.002, 0.7599], ["O", "2i", 0.1512, 0.0426, 0.5189], ["O", "2i", 0.3776, 0.84, 0.5219], ["O", "2i", 0.4466, 0.0883, 0.806], ["Cl", "2i", 0.2882, 0.3637, 0.8332], ["Cl", "2i", 0.2981, 0.7254, 0.759]], "relaxed_in": "r²SCAN+rVV10", "starting_structure": "a measured one from the Crystallography Open Database"}, "ground_state": {"method": "r²SCAN+rVV10", "program": "our DFT code", "energy_above_hull_meV_per_atom": 160, "magnetic_order": "none"}, "notes_on_the_results": {"notes": ["What a shell has below the lowest energy that is counted, as in the 2s bands of N, O and F, is left out, so its count can be short. That limit may run through a band here, so the marks and centres of N 2p and H 1s may depend on it."]}, "run_times": {"this_property": ["Our DFT code, r²SCAN+rVV10 single point with density of states (62 atoms, 36 k-points, 7×7×7 k-mesh for the density of states): 3.8 min on 16 vCPUs (Intel Xeon)."]}}